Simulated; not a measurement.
{"formula": "SrEuSi2N4", "space_group": "I-4", "property": "magnetic ground state among collinear orders", "method": {"name": "r²SCAN", "program": "dft", "known_error": "On compounds whose moments are Eu's in our tests, it told rightly whether a magnet has a net moment or is an antiferromagnet in 40 of 65, gave a net moment to 25 of the 51 antiferromagnets, and gave moments to all 6 that have no magnetic order. Its competing phases and elements may have used any of our builds. Put on one zero, their energies agreed within 0.13 meV per atom in nine of ten, but about one magnetic run in fifty ended in another state."}, "notes": ["The moments are spins alone, and a site's is that within a sphere whose radius is about 0.4 of its atom's shortest bond.", "r²SCAN can make the volume of a compound of divalent Eu 5% too small.", "r²SCAN puts europium's filled 4f states too high, so the real gap may be much wider than r²SCAN's."], "caution": "Some of these results are doubtful; see the notes after them.", "values": {"magnetic_order": "ferromagnetic", "kind_of_order_is_decided_in_this_method": true, "net_moment_μB_per_formula_unit": 7.0, "magnetisation_T": 0.78, "site_moments_μB": {"Eu": 6.76}, "list_of_orders": [{"order": "parallel spins", "energy_meV_per_magnetic_atom": 0}, {"order": "spins opposed in 1/4 of the Eu–Eu pairs at 5.23 Å, 1/4 at 5.40 Å and half at 7.14 Å", "energy_meV_per_magnetic_atom": 1.9}, {"order": "spins opposed in half of the Eu–Eu pairs at 5.23 Å, none at 5.40 Å and all at 7.14 Å", "energy_meV_per_magnetic_atom": 2.8}, {"order": "spins opposed in half of the Eu–Eu pairs at 5.23 Å, half at 5.40 Å and all at 7.14 Å", "energy_meV_per_magnetic_atom": 3.6}, {"order": "spins opposed in all of the Eu–Eu pairs at 5.23 Å, none at 5.40 Å and none at 7.14 Å", "energy_meV_per_magnetic_atom": 5.3}]}, "structure": {"cell": {"a": 5.404, "c": 7.137}, "sites": [["Sr", "2a", 0, 0, 0], ["Eu", "2c", 0, 0.5, 0.25], ["Si", "2b", 0, 0, 0.5], ["Si", "2d", 0, 0.5, 0.75], ["N", "8g", 0.1243, 0.2495, 0.6253]], "relaxed_in": "r²SCAN", "starting_structure": "a calculated one from the Open Quantum Materials Database"}, "ground_state": {"method": "r²SCAN", "program": "dft", "energy_above_hull_meV_per_atom": 59}, "notes_on_the_results": {"notes": ["By their coarse meshes of k-points, the list's energies can be several meV off.", "This is the lowest state found from seven collinear starts. The list's distances and energies, per Eu, are from rougher runs with fewer k-points, on the structure relaxed from parallel spins. With the full k-points, and relaxed only where that promised a gain, the best other state of short period (spins opposed in half of the pairs at 5.23 Å, half at 5.40 Å and all at 7.14 Å) lies 3.6 meV per Eu higher. An order that turns over less often, as with two layers up and two down, or unevenly, as with one spin in four, lies closer to parallel spins, at +1.9 meV per Eu with the full k-points, but isn't counted as the best other state. At least one more order whose period is longer than the shortest in its direction lies closer too, and isn't counted either. The list leaves out further states, from +3.9 up."]}}